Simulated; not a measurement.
{"formula": "Cu2GaAlS4", "space_group": "I-4", "property": "Seebeck coefficient against doping and temperature", "of": {"carriers": "electrons"}, "method": {"name": "Boltzmann equation at a constant relaxation time, on r²SCAN's bands with spin–orbit coupling", "program": "The DFT code and BoltzTraP2 26.3.1"}, "notes": ["BoltzTraP2 interpolated the bands from 144 k-points that symmetry leaves distinct, and misses further points near the edges by about 2 meV.", "Each mass is that of one parabolic band with as many electrons and the same conductivity or Seebeck coefficient.", "The values without an axis are for grains of all orientations side by side.", "While one sign of carrier conducts, the coefficient depends on how the relaxation time changes with energy, and not on its length. The second set of values has scattering in proportion to the density of states, which in doped crystals missed measurements by more, nearly always falling short, and sometimes had the wrong sign.", "Doping only moves the Fermi level in the static crystal's bands, which is crude at 10²¹ per cm³. Phonon drag and polarons are left out, and whether the crystal can be so doped or so heated isn't calculated.", "The remaining notes are on the crystal's structure and ground state.", "r²SCAN puts Cu's and Ag's filled d levels too high, so such a compound's gap is typically 0.6 to 1.1 eV too narrow, and can close."], "caution": "Some of these results are doubtful; see the notes after them.", "structure": {"cell": {"a": 5.308, "c": 10.49}, "sites": [["Cu", "2a", 0, 0, 0], ["Cu", "2c", 0, 0.5, 0.25], ["Ga", "2b", 0, 0, 0.5], ["Al", "2d", 0, 0.5, 0.75], ["S", "8g", 0.2466, 0.2521, 0.626]], "relaxed_in": "r²SCAN", "starting_structure": "a calculated one from the Materials Project"}, "values": {"net_doping_per_cm3": [1e+18, 1e+19, 1e+20, 1e+21], "seebeck_coefficient_microvolt_per_K": {"300 K": [-305, -130, -36, null], "600 K": [-398, -210, -82, null], "900 K": [-466, -275, -134, null]}, "seebeck_coefficient_with_scattering_by_density_of_states_microvolt_per_K": {"300 K": [-252, -88, -8, null], "600 K": [-339, -154, -17, null], "900 K": [-392, -200, -39, null]}, "seebeck_coefficient_by_axis_microvolt_per_K": {"a": {"300 K": [-305, -130, -37, null], "600 K": [-399, -211, -84, null], "900 K": [-469, -278, -139, null]}, "c": {"300 K": [-304, -129, -35, null], "600 K": [-396, -207, -77, null], "900 K": [-460, -269, -123, null]}}, "conductivity_over_relaxation_time_1e18_per_ohm_m_s": {"300 K": [0.12, 1.1, 8.5, null], "600 K": [0.11, 1.0, 8.1, null], "900 K": [0.094, 0.91, 7.3, null]}, "conductivity_over_relaxation_time_by_axis_1e18_per_ohm_m_s": {"a": {"300 K": [0.12, 1.1, 8.7, null], "600 K": [0.11, 1.0, 8.3, null], "900 K": [0.095, 0.93, 7.5, null]}, "c": {"300 K": [0.11, 1.1, 8.0, null], "600 K": [0.1, 1.0, 7.6, null], "900 K": [0.09, 0.87, 6.7, null]}}, "undoped_seebeck_coefficient_microvolt_per_K": {"900 K": -713}, "undoped_seebeck_coefficient_with_scattering_by_density_of_states_microvolt_per_K": {"900 K": -936}, "undoped_seebeck_coefficient_by_axis_microvolt_per_K": {"a": {"900 K": -735}, "c": {"900 K": -667}}, "undoped_conductivity_over_relaxation_time_1e18_per_ohm_m_s": {"900 K": 0.00017}, "undoped_conductivity_over_relaxation_time_by_axis_1e18_per_ohm_m_s": {"a": {"900 K": 0.00017}, "c": {"900 K": 0.00017}}, "undoped_carriers_of_each_sign_per_cm3": {"900 K": 1600000000000000.0}, "fermi_level_above_the_conduction_band_bottom_eV": {"300 K": [-0.02, 0.06, 0.29, null], "600 K": [-0.11, 0.03, 0.27, null], "900 K": [-0.22, -0.03, 0.23, null]}, "conductivity_mass_in_electron_masses": {"300 K": [0.24, 0.25, 0.33, null], "600 K": [0.27, 0.27, 0.35, null], "900 K": [0.3, 0.31, 0.39, null]}, "seebeck_mass_in_electron_masses": {"300 K": [0.23, 0.23, 0.26, null], "600 K": [0.24, 0.24, 0.31, null], "900 K": [0.27, 0.28, 0.37, null]}, "highest_power_factor_over_relaxation_time_1e10_W_per_m_K2_s": {"300 K": 3.5, "600 K": 13, "900 K": 28}, "doping_at_that_power_factor_per_cm3": {"300 K": 4e+20, "600 K": 5e+20, "900 K": 7e+20}, "seebeck_coefficient_at_that_power_factor_microvolt_per_K": {"300 K": -38, "600 K": -72, "900 K": -100}, "with_a_coefficient_of_at_least_100_microvolt_per_K": {"highest_power_factor_over_relaxation_time_1e10_W_per_m_K2_s": {"300 K": 1.9, "600 K": 5.2}, "doping_at_that_power_factor_per_cm3": {"300 K": 9e+18, "600 K": 3e+19}, "seebeck_coefficient_at_that_power_factor_microvolt_per_K": {"300 K": -137, "600 K": -129}}, "gap_of_these_bands_eV": 1.7}, "ground_state": {"method": "r²SCAN", "program": "dft", "energy_above_hull_meV_per_atom": 1, "magnetic_order": "none"}, "notes_on_the_results": {"notes": ["The bands have a gap of 1.70 eV, against a gap of 1.71 eV without spin–orbit coupling.", "Within 0.3 eV of their bottom, the conduction bands have minima at Γ (one valley).", "The undoped values hang on the gap, and the coefficient above all on the assumption that electrons and holes have the same relaxation time. At 900 K they hold only for a perfect crystal, since a real one's defects can outnumber so few carriers. At 900 K the coefficient can be tens of μV/K off, since the sums count no state over 18 kT from the Fermi level. At 300 and 600 K the gap is too wide for the sums to give them.", "A null Seebeck coefficient at one doping is where the Fermi level would lie over 0.5 eV beyond the gap, which wasn't calculated.", "The highest power factor is sought among the dopings of 10¹⁷ to 10²¹ per cm³ that give the coefficient the carriers' own sign, and leave the Fermi level within 0.5 eV of the gap. At 300, 600 and 900 K it is still rising at one of those limits. At 300 and 600 K its coefficient is under 100 μV/K in size, so the carriers' own conduction of heat would leave a poor thermoelectric."], "on_the_method": {"known_error": "In our only tests with gaps over 1 eV in r²SCAN, on three oxides and TiCoSb, whose gaps reach 2.2 eV, it fell short of all 14 measured coefficients, typically by a third."}}, "run_times": {"this_property": ["r²SCAN+SOC single point with band energies, 3 runs (8 atoms, 75 k-points): from 9 s (bands at 39 k-points) to 20 s (bands at 100 k-points) on 16 vCPUs (AMD EPYC), summing to 42 s.", "BoltzTraP2, band interpolation and Boltzmann transport (8 atoms, 16 bands, 144 irreducible k-points): 6 s on 4 vCPUs (AMD EPYC).", "BoltzTraP2, band interpolation and search for valleys (8 atoms, 16 bands, 144 irreducible k-points): 3 s on 4 vCPUs (AMD EPYC).", "Together these used 12 vCPU-minutes."]}}